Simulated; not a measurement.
{"formula": "Ni5AsSe2", "space_group": "I4/mmm", "property": "magnetic ground state among collinear orders", "method": {"name": "r²SCAN+rVV10", "program": "dft", "known_error": "On metals of V to Ni other than oxides and halides in our tests, it told rightly whether a magnet has a net moment or is an antiferromagnet in 82 of 96, made strong magnets' net moments 14% too large on average, and gave moments to 13 of 22 that have no magnetic order. Its competing phases and elements may have used any of our builds. Put on one zero, their energies agreed within 0.13 meV per atom in nine of ten, but about one magnetic run in fifty ended in another state."}, "notes": ["The moments are spins alone, and a site's is that within a sphere whose radius is about 0.4 of its atom's shortest bond.", "A label such as Ni2 counts that element's sites, in the structure's order.", "Moments that are too large can reverse the polarisation's sign, as they do in iron.", "In our tests, without rVV10, r²SCAN made most magnetic metals' net moments too large, a few by over half. A weak moment can be several times too large, and even a large one may not be real."], "caution": "Some of these results are doubtful; see the notes after them.", "values": {"magnetic_order": "ferromagnetic", "kind_of_order_is_decided_in_this_method": false, "net_moment_μB_per_formula_unit": 0.86, "magnetisation_T": 0.087, "site_moments_μB": {"Ni2": 0.2}, "spin_polarisation_at_fermi_level_percent": -24, "list_of_orders": [{"order": "parallel spins", "energy_meV_per_magnetic_atom": 0}, {"order": "spins opposed in all of the Ni2–Ni2 pairs at 5.39 Å", "energy_meV_per_magnetic_atom": 0.6}, {"order": "no moments", "energy_meV_per_magnetic_atom": 2.6}]}, "structure": {"cell": {"a": 3.619, "c": 17.586}, "sites": [["Ni", "2a", 0, 0, 0], ["Ni", "8g", 0, 0.5, 0.0965], ["As", "2b", 0, 0, 0.5], ["Se", "4e", 0, 0, 0.1789]], "relaxed_in": "r²SCAN+rVV10", "starting_structure": "a calculated one from the Alexandria database"}, "ground_state": {"method": "r²SCAN+rVV10", "program": "dft", "energy_above_hull_meV_per_atom": 23}, "notes_on_the_results": {"notes": ["By their coarse meshes of k-points, the list's energies can be several meV off.", "The polarisation is averaged over about 0.1 eV, and is negative since it favours the minority spin.", "The magnetic order is undecided, since the lowest states are too close to rank with confidence. One of them has opposed spins and no net moment, and the values are for another. DFT often gives a metal weak moments that the real one lacks, so this one's may not be real.", "No state is clearly lower than this one, of those found from 14 collinear starts. The list's distances and energies, per magnetic atom, are from rougher runs with fewer k-points, on the structure relaxed from parallel spins. With the two compared states relaxed and with the full k-points, the best other state lies 1.0 meV per magnetic atom higher. One rougher run, whose opposed spins are slight within the atomic spheres, ended 2.1 meV per magnetic atom above parallel spins, and isn't counted among the other states. The atoms that count as magnetic here are 4/5 of the Ni."]}}